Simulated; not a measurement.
{"formula": "La4RuIr2", "space_group": "C2/m", "property": "Mössbauer parameters", "of": {"nucleus": "99Ru"}, "method": {"name": "r²SCAN", "program": "dft", "known_error": "In our tests its isomer shifts missed 11 measured ones by 0.06 mm/s on average, of a range of 1.9."}, "notes": ["The parameters are for atoms at rest. Velocities are for the γ ray of 89.4 keV. The coupling is eQVzz, for the excited level's tabulated quadrupole moment Q of +231 mb (Stone, IAEA, INDC(NDS)-0833, 2021).", "The isomer shift is against Ru metal, from the density at the nucleus by a straight line that is fitted to the measured shifts of 11 sites. Four of those are complex ions, which we calculated in salts of our own choice. We haven't compared this nucleus's calculated couplings with measured ones.", "Spin–orbit coupling is left out, which can move the gradients at and beside Ir. In our tests it moved some heavy elements' by next to nothing, and Bi's in Bi₂Se₃ by over half."], "values": {"sites": {"Ru": {"isomer_shift_mm_per_s": -0.03, "quadrupole_coupling_mm_per_s": -0.61, "Vzz_1e21_V_per_m2": -7.91, "asymmetry": 0.69, "Vzz_axis": "at 57° to its shortest bond (to La)"}}}, "structure": {"cell": {"a": 11.577, "b": 4.368, "c": 8.941, "beta": 127.84}, "sites": [["La", "4i", 0.0823, 0, 0.3798], ["La", "4i", 0.3109, 0, 0.9115], ["Ru", "2a", 0, 0, 0], ["Ir", "4i", 0.343, 0, 0.3556]], "relaxed_in": "r²SCAN", "starting_structure": "a calculated one from the Alexandria database"}, "ground_state": {"method": "r²SCAN", "program": "dft", "energy_above_hull_meV_per_atom": 19, "magnetic_order": "none"}, "notes_on_the_results": {"notes": ["By Löwdin's projections, Ru's d orbitals hold 7.52 electrons, and dxy + dx²−y² − (dxz + dyz)/2 − dz² is +0.11, with z along the axis of Vzz. These counts move charge from anions to cations, so they compare only between sites with like neighbours, and to about 0.03 electron. A positive imbalance makes Vzz more positive, but uneven p orbitals, which aren't counted, often outweigh it."]}, "run_times": {"this_property": ["r²SCAN single point with electric field gradients, 2 runs (7 atoms): 13 s (1,120 k-points) and 35 s (2,430 k-points) on 16 vCPUs (AMD EPYC).", "r²SCAN single point (7 atoms, 576 k-points): 15 s on 16 vCPUs (AMD EPYC).", "Together these used 17 vCPU-minutes."]}}